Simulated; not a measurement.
{"property": "migration barrier of a dopant or an impurity", "host": "GeO2", "host_structure": "rutile", "guest": "Br", "defect": "interstitial Br", "charge": 1, "unpaired_electrons": 0, "choice_of_charge": "A rough first look in r²SCAN tried the charges +1 and −1. This one was taken as the lowest of those over part of the gap. It needn't be the stable one at a given Fermi level.", "definition": "The highest point of the lowest path that was found on which the guest can travel without end in at least one direction, counted from the defect's lowest form (a form is a relaxed local minimum), at a fixed charge and spin. As for diffusion in equilibrium, the path needn't pass through that form, though a guest that starts there has to get out of it first. The guest may take a host atom's site while that atom stays beside it (within 3.3 Å for the lowest form, unless the path has a lower one, and about 4.7 Å on the way, or 0.3 Å more in the larger cell). It leaves out the energy to form the defect, and any trapping at others.", "method": "Plane-wave PAW DFT in our DFT code, on the host's r²SCAN lattice, with the supercell fixed and all atoms free. Forms were relaxed from many starts and joined by climbing-image elastic bands, in r²SCAN at 420 eV, in 96 sites with one mean-value k-point. The search then went on from its low forms and hops in 288 sites with one mean-value k-point. In all it took 95 relaxations and 76 bands in r²SCAN. r²SCAN's barrier is from single points on the deciding structures, at 520 eV with 2×2×2 k-points. HSE06's adds to each of those the change from r²SCAN to HSE06 in the 96-site cell, where both relaxed the forms and the bands. HSE06 had no search of its own. The barrier has no spin polarisation. Single points at 420 eV, with the searches' k-points, then tested the lowest form and the highest saddle against r²SCAN's triplet and, if that lay under 2.5 eV above, against a start with opposite spins. Warnings about magnetism can come from those. A charged cell has a uniform background, and no correction, which would nearly cancel in a barrier. There is no zero-point, thermal, spin–orbit or added dispersion term.", "known_errors": "Against measured barriers of interstitials, r²SCAN missed 13 in covalent semiconductors, mostly silicon, by 0.11 eV on average (at worst 0.75 too low); 5 of H, Li and He in TiO₂, SnO₂ and In₂O₃ by 0.42 eV on average (at worst 1.15 too low); and 10 loosely measured ones, most in nitrides, by 0.43 eV on average (at worst 1.15 too low). HSE06 did about as well. None was of a halogen or in HfO₂, ZrO₂ or Al₂O₃, and a measured barrier can include trapping or be along a harder direction. The search can miss a lower form or path. A second one, with other random starts and twice the effort, moved 3 of 97 barriers by over 0.1 eV. VASP, on the same structures, came within 0.02 eV of 18 r²SCAN barriers of closed-shell defects in hosts with a gap, on average, and 0.11 at worst.", "migration_barrier_eV": {"r2SCAN": 0.79, "HSE06": 0.84}, "r2SCAN_barrier_is_for_travel": "along [0 0 1]", "directions": {"about": "These are r²SCAN's as relaxed, and those by extent count from form A. Directions and planes are in the conventional cell, and stand for their equivalents, which together may span more dimensions than one path does. All but the lowest had a lighter search, and so are upper bounds.", "r2SCAN_barriers_by_extent_of_travel_eV": {"along [0 0 1]": 0.79, "in all three dimensions": 1.37}}, "path": {"about": "Structures and energies here are r²SCAN's as relaxed, before the final single points, and energies count from form A. A letter stands for all of a form's copies by symmetry, and a hop may be taken either way. Up to five of the lowest forms are listed, with those on the path. Other atoms than those named may lie well off their sites.", "forms": {"A": {"r2SCAN_energy_eV": 0.0, "is": "Br between the sites. Nearest to the guest are 2 O at 1.87 to 1.89 Å and 1 Ge at 2.32 Å."}, "B": {"r2SCAN_energy_eV": 0.01, "is": "Br on a site of O, with a displaced O atom 2.6 Å from it. Nearest to the guest are 3 Ge at 2.27 to 2.30 Å and 8 O at 2.63 to 2.82 Å."}, "C": {"r2SCAN_energy_eV": 0.18, "is": "Br 0.3 Å from a site of O, with a displaced O atom 2.8 Å from it. Nearest to the guest are 3 Ge at 2.28 to 2.29 Å and 7 O at 2.55 to 2.82 Å."}, "D": {"r2SCAN_energy_eV": 0.47, "is": "Br 0.4 Å from a site of O, with a displaced O atom 2.6 Å from it. Nearest to the guest are 3 Ge at 2.26 to 2.31 Å and 7 O at 2.57 to 2.79 Å."}, "E": {"r2SCAN_energy_eV": 0.51, "is": "Br 0.3 Å from a site of O, with a displaced O atom 2.6 Å from it. Nearest to the guest are 3 Ge at 2.27 Å and 6 O at 2.60 to 2.65 Å."}}, "hops": [{"hop": 1, "between": ["A", "A"], "largest_moves": "Br by 1.5 Å", "r2SCAN_energies_along_it_eV": [0.0, 0.37, 0.58, 0.69, 0.79, 0.38, 0.0], "is_the_highest": true}, {"hop": 2, "between": ["A", "A"], "largest_moves": "Br by 1.0 Å", "r2SCAN_energies_along_it_eV": [0.0, 0.17, 0.62, 0.18, 0.0]}], "a_sequence_of_hops_that_repeats": [1, 2], "at_the_highest_saddle": "Nearest to the guest are 1 O at 1.77 Å and 1 O at 2.20 Å."}, "r2SCAN_as_relaxed_by_sites_in_the_supercell_eV": {"96": 0.77, "288": 0.79, "96, for the larger cell's form and saddle": 0.77}, "structures": {"about": "The cells are the host's r²SCAN ones. The atoms are those within 4.5 Å of the guest, in Å from it, as r²SCAN relaxed them. The saddle needn't lie beside the lowest form.", "space_group": "P4_2/mnm (136)", "conventional_cell_ang": [[4.41, 0.0, 0.0], [0.0, 4.41, 0.0], [0.0, 0.0, 2.87]], "supercell_ang": [[8.821, 8.821, 8.609], [8.821, -8.821, -8.609], [-8.821, 8.821, -8.609]], "lowest_form": ["Br 0.00 0.00 0.00", "O -1.76 -0.16 0.62", "O 1.38 0.47 -1.21", "Ge -0.19 2.26 0.48", "O 1.12 0.32 2.19", "O 1.55 -1.99 0.49", "O -0.84 2.23 -1.16", "O -0.85 -2.40 -0.91", "O -1.33 -0.17 -2.36", "Ge 0.11 1.17 -2.46", "Ge -2.33 -1.11 -0.93", "Ge 2.45 -1.10 -0.97", "O 1.51 2.59 0.50", "O -0.88 2.04 2.07", "O -0.79 -2.35 1.92", "Ge 2.29 -1.03 1.98", "O 3.18 -0.21 0.51", "Ge -2.28 -1.14 2.02", "Ge 0.07 -3.26 0.51", "O 1.43 -1.90 -2.36", "Ge 0.12 1.07 3.40", "O -1.33 -0.21 3.38", "O -3.58 0.29 -0.95", "O -3.11 -2.00 0.52", "O 1.41 2.58 -2.39", "O -3.01 2.49 0.49", "O 0.94 0.31 -3.85", "Ge 0.05 -3.23 -2.36", "O 3.29 -0.29 -2.44", "O -3.63 0.26 1.99", "O 1.45 -1.95 3.41", "O -1.16 4.00 0.51", "Ge -2.30 3.42 -1.02", "O 3.64 2.03 -0.94", "Ge 2.37 3.42 -0.98", "O 0.90 -4.10 -0.94", "O -3.05 -1.92 -2.39", "O -0.79 2.03 -3.83", "O 1.41 2.56 3.37", "Ge -2.15 -1.02 -3.80"], "highest_saddle": ["Br 0.00 0.00 0.00", "O -0.98 1.08 -1.01", "O 1.91 0.11 1.08", "Ge 0.40 1.85 1.17", "Ge -2.18 -0.94 -0.43", "O -1.21 -1.86 1.10", "O 1.25 -2.14 -0.39", "O 1.77 0.20 -1.87", "O -1.06 -1.60 -1.81", "Ge 0.40 1.69 -2.00", "O -0.50 0.68 2.52", "O 1.20 2.42 -0.42", "Ge 2.71 -0.74 -0.41", "O -2.71 0.10 0.99", "Ge -1.87 -0.77 2.47", "Ge 0.34 -3.03 1.05", "O -1.03 2.90 1.01", "O 1.19 -2.08 2.44", "O -2.90 -0.02 -1.87", "O -0.49 0.65 -3.36", "Ge 0.37 -2.97 -1.84", "Ge 2.62 -0.77 2.48", "O 1.27 2.40 2.57", "O -0.92 3.07 -1.94", "Ge -1.86 -0.72 -3.29", "O -0.50 -3.82 -0.42", "O 3.49 -1.64 1.03", "O -3.20 2.35 -0.44", "O 1.19 -2.05 -3.26", "O 3.96 0.63 -0.42", "O -3.35 -2.22 -0.41", "Ge 0.33 1.43 3.95", "O 3.43 -1.59 -1.86", "Ge 2.55 -0.70 -3.28", "Ge -1.89 3.76 -0.46", "O 1.72 0.12 3.89", "O 1.25 2.39 -3.39", "O -1.01 -1.60 3.90", "Ge -4.08 1.51 1.01"]}, "warnings_in_any_run_including_those_set_aside": {"cutoff_below_recommended": "The cutoff of 420 eV is below the recommended 500 eV.", "neb_end_point": "The last end point is at least 0.522 eV higher than another geometry on the same side of the energy maximum, so the barrier from this end point is underestimated.", "lost_moment": "An atom or the cell lost its initial magnetic moment."}, "run_times": ["a first look at one charge, with several r²SCAN relaxations side by side, in our DFT code (97 atoms): 277 s on 16 vCPUs (AMD EPYC).", "a stretch of the search, which is many r²SCAN relaxations and elastic bands, in our DFT code, 3 runs (97 to 289 atoms): 1,963 to 7,212 s each on 16 vCPUs (AMD EPYC).", "r²SCAN single point, in our DFT code, 2 runs (97 atoms): 18 to 21 s each on 16 vCPUs (AMD EPYC).", "r²SCAN single point, at the higher cutoff and on the finer mesh, in our DFT code, 5 runs (289 atoms): 345 to 635 s each on 16 vCPUs (AMD EPYC).", "relaxations in r²SCAN and then in HSE06, in our DFT code, 2 runs (97 atoms): 91 to 198 s each on 16 vCPUs (AMD EPYC, Intel Xeon).", "elastic bands in r²SCAN and then in HSE06, with their ends' relaxations, in our DFT code, 3 runs (97 atoms): 463 to 595 s each on 16 vCPUs (AMD EPYC).", "HSE06 single point, in our DFT code (97 atoms): 65 s on 16 vCPUs (AMD EPYC).", "r²SCAN single points that test a closed shell against spin-polarised states, in our DFT code, 2 runs (97 to 289 atoms): 50 to 694 s each on 16 vCPUs (AMD EPYC).", "r²SCAN and HSE06 single points that test a closed shell against spin-polarised states, in our DFT code (97 atoms): 240 s on 16 vCPUs (AMD EPYC)."]}